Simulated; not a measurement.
{"formula": "BaVOF4", "space_group": "Fdd2", "property": "surface energy and band edges", "of": {"face": "(0 1 0)", "termination": "F, with OF at 0.46 Å beneath it as cut"}, "method": {"name": "r²SCAN+U (U = 1 eV on V) on a slab, with HSE06 for the band edges that are marked so", "program": "dft", "known_error": "Magnets with a gap are untested, and on ten faces of other crystals ionisation energies were on average 0.8 eV too low in r²SCAN and 0.4 eV off in HSE06, and up to 1.7 and 1.1 too low. No slab in those tests had a U."}, "notes": ["The slab was started in the crystal's magnetic order, and no other was tried at the face.", "The band edges are the crystal's own, and leave out the face's states in the gap.", "The moments are sizes, for each element's outermost atoms, however deep those lie. Each is within a sphere whose radius is about 0.4 of its atom's shortest bond, so a change in that bond at the face changes the value by that alone.", "The cut breaks 6.9 Ba–F (2.74 Å) and 6.9 Ba–O (3.13 Å) bonds per nm², for the two new faces together.", "In the slab's middle, the orbitals that have a U started from the crystal's own filling. Near its faces they went on from a thinner slab's, which had started from that too. The free atoms were slightly shaken. The outer ions' other fillings weren't searched, and one may lie lower.", "The slab is bare and stoichiometric. A learned potential (PET-OMat) chose its cut and starting positions, from which r²SCAN+U relaxed it, with its middle held. A reconstruction may have been missed.", "The remaining notes are on the crystal's structure and ground state.", "A real form can lie above another if it is made at high pressure or temperature. DFT can also misrank two forms, as r²SCAN puts rutile above anatase, and hcp Co above bcc.", "In our tests on five chlorides and bromides, the gap in r²SCAN with a U was up to 1.5 eV too narrow. We have tested no fluoride, whose gap may be several eV too narrow.", "r²SCAN+U can choose the wrong magnetic order, or give one to a crystal that really has none.", "A U can give moments to a compound with one d electron that really has none, as it does the metal SrVO₃, and VO₂, whose ions really pair."], "caution": "Some of these results are doubtful; see the notes after them.", "values": {"surface_energy_J_per_m2": 0.27, "ionisation_energy_eV": 5.42, "electron_affinity_eV": 3.08, "ionisation_energy_hse06_eV": 6.6, "electron_affinity_hse06_eV": 2.44, "gap_at_face_eV": 2.21, "filled_surface_states_above_valence_top_eV": 0.13, "tensile_surface_stress_averaged_over_directions_N_per_m": 0.5, "outer_atoms_move_out_from_slab_middle_A": {"F": -0.09}, "moment_within_spheres_of_topmost_atoms_μB": {"V": 0.73}, "their_moment_within_spheres_in_the_crystal_μB": {"V": 0.73}}, "structure": {"cell": {"a": 7.869, "b": 27.661, "c": 7.36}, "sites": [["Ba", "16b", 0.0088, 0.1955, 0], ["V", "16b", -0.002, 0.1729, 0.5045], ["O", "16b", 0.0897, 0.4536, 0.8195], ["F", "16b", 0.0172, 0.1186, 0.6775], ["F", "16b", 0.0888, 0.2811, 0.8347], ["F", "16b", 0.083, 0.1376, 0.3018], ["F", "16b", 0.0861, 0.0493, 0.9205]], "relaxed_in": "r²SCAN+U (U = 1 eV on V)", "starting_structure": "a measured one from the Crystallography Open Database", "slab": {"atoms": 56, "thickness_A": 27.7, "surface_cell": {"a": 5.39, "b": 5.39, "gamma": 93.8}}}, "ground_state": {"method": "r²SCAN+U", "program": "dft", "energy_above_hull_meV_per_atom": 15, "magnetic_order": "ferromagnetic", "kind_of_order_is_decided_in_this_method": false}, "notes_on_the_results": {"notes": ["In HSE06 the crystal and the slab may have their open shells in different states, so its band edges are less sure.", "The remaining notes are on the crystal's structure and ground state.", "The crystal lies 15 meV per atom above another structure of this formula, one built by analogy with a form of BaTiOF₄, in space group Pca2_1.", "The magnetic order is undecided, since the lowest states are too close to rank with confidence."]}, "run_times": {"this_property": ["The learned potential PET-OMat, first guess at the structure, which DFT may not use (28 atoms): 16 s on 4 vCPUs (AMD EPYC).", "The learned potential PET-OMat, screening and relaxations of candidate slabs, 4 runs: from 4.6 min (at most 96 atoms, 1 face) to 6.2 min (at most 200 atoms, 4 faces) on 16 vCPUs, summing to 22 min.", "r²SCAN+U relaxation in a fixed cell, 9 runs (spin-polarised): from 41 s (28 atoms, 9 k-points, cell with vacuum, 9 steps) to 9.7 min (140 atoms, 6 k-points, cell with vacuum, 8 steps) on 16 vCPUs (AMD EPYC), summing to 31 min.", "r²SCAN+U single point (28 atoms, 32 k-points, spin-polarised): 66 s on 4 vCPUs (AMD EPYC).", "r²SCAN+U single point, 11 runs (spin-polarised): from 18 s (28 atoms, 9 k-points, cell with vacuum) to 3.4 min (140 atoms, 6 k-points, cell with vacuum) on 16 vCPUs (AMD EPYC), summing to 14 min.", "r²SCAN+U single point with band energies, 3 runs (spin-polarised, cell with vacuum): from 2.7 min (56 atoms, 16 k-points, bands at 38 k-points) to 12 min (140 atoms, 6 k-points, bands at 17 k-points) on 16 vCPUs (AMD EPYC), summing to 26 min.", "r²SCAN+U single point with band energies (28 atoms, 25 k-points, bands at 1 k-point, spin-polarised): 50 s on 4 vCPUs (AMD EPYC).", "HSE06 single point with band energies (28 atoms, 25 k-points, bands at 1 k-point, spin-polarised): 67 s on 16 vCPUs (AMD EPYC).", "HSE06 single point (28 atoms, 9 k-points, spin-polarised, cell with vacuum): 15 min on 16 vCPUs (AMD EPYC).", "HSE06 single point, 2 runs (84 atoms, 2 k-points, spin-polarised, cell with vacuum): 28 to 29 min each on 32 vCPUs (AMD EPYC).", "Together these used 59 vCPU-hours.", "These runs were for 3 cuts of its faces together."]}}